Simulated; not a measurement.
{"formula": "SnGeTe2", "space_group": "R3m", "property": "point defect", "of": {"defect": "Te on Sn's site"}, "method": {"name": "DD-RSH-CAM supercell at one k-point, with the atoms held where r²SCAN+rVV10 left them after a search in PBEsol, and corrected for its size", "program": "VASP 6.6.1, with our DFT code for the band gap and the permittivities, and pydefect 0.10.1 for the correction", "known_error": "This sort of defect wasn't checked systematically, but donors' levels deeper than 0.1 eV were 0.4 eV from measured ones on average, and anion vacancies' 0.2 eV."}, "notes": ["Charges from +2 to 0 were calculated, in a supercell of 48 atoms whose images lie 12.0 Å apart. There, at one mean-value k-point, away from Γ, VASP relaxed eight defect structures with PBEsol, and then, with r²SCAN+rVV10, the best at each charge that the defect held. A relaxation stops, often at its first step in the second functional, once it is predicted to gain under 4 meV more in the first or 8 meV in the second, and that gain is counted. One that runs out of steps may have up to 50 meV left. The size correction (after Kumagai and Oba) uses a static permittivity of 23 to 30 by axis.", "Only the nearest neighbours are listed, so longer bonds may be left out.", "The remaining notes are on the crystal's structure and ground state.", "With spin–orbit coupling a gap in r²SCAN+rVV10 is usually too narrow, so it needn't be nearer the real one than the gap without."], "caution": "Some of these results are doubtful; see the notes after them.", "values": {"host_band_gap_eV": 0.19, "stable_charges": [0], "further_charges_may_be_stable": true, "transition_levels": []}, "structure": {"cell": {"a": 4.184, "c": 24.708}, "sites": [["Sn", "3a", 0, 0, 0], ["Ge", "3a", 0, 0, 0.1752], ["Te", "3a", 0, 0, 0.5974], ["Te", "3a", 0, 0, 0.7841]], "relaxed_in": "r²SCAN+rVV10", "starting_structure": "a calculated one from the Alexandria database"}, "ground_state": {"method": "r²SCAN+rVV10", "program": "our DFT code", "energy_above_hull_meV_per_atom": 63, "magnetic_order": "none"}, "notes_on_the_results": {"notes": ["VASP then ran DD-RSH-CAM on one of the defect's structures and on the perfect cell, with the atoms held. Those are the states that were stable in r²SCAN or might become so, and the hybrid hasn't tested any other charge. The valence-band top is the perfect cell's highest level, moved by r²SCAN's step from its k-point to the true top, and the gap of 0.2 eV is DD-RSH-CAM's by our DFT code. Spin–orbit coupling is left out, and may narrow that gap by up to a few tenths of an eV. DD-RSH-CAM's share of exact exchange falls from 100% at short range to 5% at long range, which is the inverse of the crystal's electronic permittivity, and is half way between at 0.4 Å.", "The defect is neutral at every Fermi level, with no level found in the gap. No positive state was found to be stable in the gap. No negative state was found to be stable in the gap.", "Counting from the valence-band top, the study from r²SCAN+rVV10's energies, in HSE06's gap of 0.3 eV, has no level in the gap.", "At a charge of 0, it has 4 Te at 2.93 to 3.28 Å and 2 Sn at 3.39 to 3.57 Å, where Sn had 3 Te at 2.96 Å (of which 1 Te is now 3.97 Å away), and lies 0.9 Å off the site.", "No run was made at a negative charge, since the search stops where PBEsol shows no level of the defect's own for more electrons, so such a state isn't ruled out.", "The remaining notes are on the crystal's structure and ground state.", "Another structure of this formula, one from Alexandria in space group R-3m, lies 27 meV per atom below the crystal.", "In r²SCAN+rVV10, a gap as narrow as this crystal's is often half the real one, or less."]}, "run_times": {"this_property": ["Our DFT code, r²SCAN DFPT permittivity and Born charges with their ground state (4 atoms, 242 k-points, 1,024-point k-mesh for the density and further k-points of its own for the field's response): 1.8 min on 4 vCPUs (AMD EPYC).", "Our DFT code, RPA@r²SCAN dielectric matrix at one q-point with its ground state (4 atoms, 4 k-points, 1,121 empty bands, 150 eV screening cutoff): 8 s on 16 vCPUs (AMD EPYC).", "Our DFT code, DD-RSH-CAM single point (4 atoms, 196 k-points): 41 s on 16 vCPUs (AMD EPYC).", "Our DFT code, DD-RSH-CAM's screened stand-in single point with band energies (4 atoms, 196 k-points, bands at 7 k-points): 1.9 min on 16 vCPUs (AMD EPYC).", "Our DFT code, r²SCAN single point, 2 runs (4 atoms): 3 s (100 k-points) and 6 s (392 k-points) on 4 vCPUs (AMD EPYC).", "Our DFT code, r²SCAN single point with band energies, 6 runs (4 atoms): from 4 s (242 k-points, bands at 9 k-points) to 9 s (242 k-points, bands at 151 k-points) on 4 vCPUs (AMD EPYC), summing to 40 s.", "Our DFT code, HSE06 single point with band energies (4 atoms, 196 k-points, bands at 7 k-points): 1.7 min on 16 vCPUs (AMD EPYC).", "Our DFT code, r²SCAN DFPT Γ-point phonons, permittivity and Born charges with their ground state (4 atoms, 242 k-points, 1,024-point k-mesh for the density and further k-points of its own for the field's response): 35 s on 16 vCPUs (AMD EPYC).", "pydefect, finite-size charge corrections, 3 runs: 2 to 3 s each on 4 vCPUs, summing to 8 s.", "Its runs, timed or not, include those on the perfect crystal, and the semilocal search for the defect's structures."]}}